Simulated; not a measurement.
{"formula": "Ca2MgO3", "space_group": "Immm", "property": "band gap under pressure", "method": {"name": "r²SCAN, from cells of slightly less and more volume with the shape and atoms relaxed, at 0 K", "program": "dft", "known_error": "In our tests of r²SCAN on nine mostly stiff crystals without moments, the gap's dE/d ln V was on average 1.0 eV from the measured one and its dE/dP 7 meV per GPa, though a soft crystal's error per GPa can be many times that."}, "notes": ["The remaining notes are on the crystal's structure and ground state.", "The gap in r²SCAN is typically 20 to 30% too narrow, by our tests."], "caution": "Some of these results are doubtful; see the notes after them.", "structure": {"cell": {"a": 3.237, "b": 4.675, "c": 9.793}, "sites": [["Ca", "4i", 0, 0, 0.3343], ["Mg", "2a", 0, 0, 0], ["O", "2d", 0.5, 0, 0.5], ["O", "4j", 0.5, 0, 0.1514]], "relaxed_in": "r²SCAN", "starting_structure": "a calculated one from the Alexandria database"}, "values": {"gap_slope_with_pressure_meV_per_GPa": -1.9, "gap_slope_with_log_volume_eV": 0.24, "least_direct_gap_slope_with_log_volume_eV": null, "hydrostatic_bulk_modulus_GPa": 127}, "ground_state": {"method": "r²SCAN", "program": "dft", "energy_above_hull_meV_per_atom": 94, "band_gap_eV": 4.76, "magnetic_order": "none"}, "notes_on_the_results": {"notes": ["With 2% less and more volume (steps of 0.02 in ln V), and the shape and atoms relaxed, the pressure changes by +2.64 and −2.43 GPa, which is a bulk modulus of 127 GPa. Each 1% of volume changes a by 0.33%, b by 0.36% and c by 0.31%.", "The r²SCAN gap changes by −6 meV when squeezed and by +3 meV when stretched, so dE/d ln V is 0.24 eV and dE/dP is −1.9 meV per GPa. The two sides differ, so that slope is rough.", "The least direct gap changes by +99 meV when squeezed and by −163 meV when stretched. Those make no single slope. The squeezed side alone gives a dE/d ln V of −4.95 eV and the stretched side −8.15, and neither counts as a result.", "A slope of under 1 eV in the volume is within the method's error, so even its sign is unsure."]}, "run_times": {"this_property": ["r²SCAN relaxation in a fixed cell, 6 runs (6 atoms, 480 k-points): from 6 s (1 step) to 17 s (4 steps) on 4 vCPUs (AMD EPYC), summing to 67 s.", "r²SCAN single point with band energies, 3 runs (6 atoms, 128 k-points, bands at 78 k-points): 7 s each on 4 vCPUs (AMD EPYC), summing to 21 s.", "Together these used 5.9 vCPU-minutes."]}}